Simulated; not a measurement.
{"title": "Infrared bands before and after a step. Ligand exchange on a hydrogen-ended face, on Si(100)-(2×1), with one H on each dimer atom: Hf(NEt₂)₄ binds at Si–H and loses NEt₂ as HNEt₂", "sort": "ligand exchange on a hydrogen-ended face", "process": "Steps of this sort occur in a precursor's half-cycle of atomic layer deposition. These molecules and this surface are one of many combinations that were calculated for comparison, and need not be a working process.", "equation": "Si–H* + Hf(NEt₂)₄ → Si–Hf(NEt₂)₃* + HNEt₂", "notation": "A star marks what is bound to the surface. NEt₂ is diethylamido.", "surface": "Si(100)-(2×1), with one H on each dimer atom", "molecules": ["Hf(NEt₂)₄, tetrakis(diethylamido)hafnium", "HNEt₂, diethylamine"], "series": [{"series": "on several surfaces: Hf(NEt₂)₄ binds at X–H and loses NEt₂ as HNEt₂", "what_changes": "the surface", "here": "Si(100)-(2×1), with one H on each dimer atom"}, {"series": "on Si(100)-(2×1), with one H on each dimer atom: M(NEt₂)₄ binds at Si–H and loses NEt₂ as HNEt₂", "what_changes": "the central atom M", "here": "Hf"}, {"series": "on Si(100)-(2×1), with one H on each dimer atom: HfL₄ binds at Si–H and loses L as HL", "what_changes": "the ligand L", "here": "NEt₂"}], "method": {"structures": "The slab was cut from the bulk crystal, with 7 atomic layers and an H-capped back. The lowest 2 layers and their H are held. The cell has r²SCAN+rVV10's own lattice constants. This is the flat monohydride, whereas a wafer that was last cleaned in HF is rougher and richer in H. A learned potential (or in a few steps a rule) proposed the step's product, and r²SCAN+rVV10 in our DFT code relaxed it and the surface before the step. Lower forms may exist. The periodic cell is 10.87 by 10.87 Å at 90°, with about 10 Å of vacuum along z. For this record each method relaxed all but the 32 held atoms again, in that same cell, by our quasi-Newton optimiser on VASP's forces, to 0.015 eV/Å unless a doubt says otherwise.", "dft": "Plane-wave PAW DFT in VASP 6.6.1, with a cutoff of 520 eV, a 2×2 mesh of k-points shifted from Γ by 0.5 and 0.5 of a step, Gaussian smearing of 0.01 eV, a dipole correction, and no spin unless a note says so. A value is r²SCAN+rVV10's unless it names another method.", "vibrations": "Each method's force constants are from central differences of its forces, at ±0.03 Å, or ±0.015 Å for an H on C, N, O, F or another H. Only the atoms whose positions are listed move: the added and the reacting groups, some other groups whose bond to H the step stretches, shortens or turns, and some of the atoms that hold them. The others are held in place, and atoms that a translation of the slab relates share their constants.", "bands": "A band gathers nearby modes with one assignment, and gives their summed intensity and their mean wavenumber, weighted by the intensities of r²SCAN+rVV10's modes. Another method's modes, and those with every moving H replaced by D, are matched by overlap, and left out where that is poor. Modes under 300 cm⁻¹ aren't given, nor the slab's own, nor most that are dark because like groups move out of phase. A band's coupling is the kinetic energy that the held neighbours would have as free masses, as a share of its own. It's stated from 4%, where the band is less sure, and the band is left out from 8%, or from 30% for a ligand's own motion. Some that are given still lie among the slab's own phonons, and would mix with them.", "assignments": "Our code makes the assignments, by each bond's share of the potential energy and the bends' kinetic energies. Shares are rough for bends, and for bonds in a ring or a bridge, so a name with a share under half is unsure too. “On” lists a group's bonded neighbours, and a dash says nothing of a bond's order. Symmetric and antisymmetric compare a bridge's bonds to like atoms, and otherwise the like bonds of the atom that is named first. A skeletal bend changes the directions of the named atom's bonds to heavy atoms. Its share is scaled down above 1100 cm⁻¹, where such motion is mostly recoil. A force constant is the Cartesian one between the bond's two atoms, along the bond, and not a valence one.", "intensities": "An intensity is the usual double-harmonic one, per mole of cells, for only the named directions of the field. The normal one is from the slope of the whole cell's dipole, so it includes the slab's screening, and is that for a field in the vacuum. That slope is found from the forces in fields of ±0.1 V/Å. The in-plane one sums both directions, from PBEsol's Born charges by perturbation theory, with no dipole correction. These are rough on so few k-points, and what their sum misses zero by is taken off the slab's own heavy atoms. ", "anharmonicity": "“With anharmonicity” is an estimate for stretches of H, which takes each bond as a Morse oscillator whose exponent is from DFT's forces at ±0.06 Å, with one exponent for all of a carbon's H. It's rough for hydrogen-bonded groups."}, "known_errors": ["Against 31 measured bands of groups on semiconductors, r²SCAN+rVV10's wavenumbers (with anharmonicity for stretches of H, and otherwise harmonic) are a median 0.6% off, or 12 cm⁻¹, with 12 too high. 30 are within 6%, and the worst is 7% off. Of 23 differences of 20 cm⁻¹ or more between like bands, 23 have the right sign, and their median error is 30%. That passed our marks, which were a median of 2.5%, nine in ten within 6%, four signs in five, and differences to 50%.", "Intensities weren't checked on surfaces. In 21 measured bands of 8 small gases, r²SCAN+rVV10's are a median 18% off, and lie between 0.7 and 1.6 times the measured ones, which are themselves unsure by 10 to 20%.", "On 10 structures, letting one more shell of atoms move moved the bands above 1200 cm⁻¹ by a median of under 0.1% (at most 0.9%), and moved or split the lower ones by a median 0.7% (at most 7.4%). The former's intensities of over 10 km/mol changed by a median of under 1% (at most 87%).", "On 10 structures, a cutoff of 800 eV with finer grids (or on a metal a finer k-mesh and semicore shells) moved the bands above 1200 cm⁻¹ by a median 0.4% (at most 0.9%), and moved or split the lower ones by a median 0.2% (at most 2.1%). The former's intensities of over 10 km/mol changed by a median 3% (at most 25%).", "Wavenumbers are unscaled, and are for this one structure at rest, with its periodic images moving in phase. Overtones, Fermi resonances, line widths, temperature, other conformers and sites, and coupling to groups that are held are all left out."], "before_the_step": {"moving_atoms": "Si₃H₃", "modes_given": "9 of 18", "bands": [{"assignment": "Si–H stretch of SiH on three Si", "at": "Si50 Si54 Si55", "modes": 3, "harmonic_per_cm": {"r²SCAN+rVV10": 2157, "rev-vdW-DF2": 2081, "PBEsol": 2096}, "range_per_cm": [2152, 2160], "by_field_per_cm": {"normal": 2160, "in_plane": 2154}, "with_anharmonicity_per_cm": 2076, "harmonic_with_D_per_cm": 1552, "bond_Å": {"r²SCAN+rVV10": 1.493, "rev-vdW-DF2": 1.505, "PBEsol": 1.506}, "force_constant_eV_per_Å2": 16.1}, {"assignment": "bend of SiH on three Si", "at": "Si50 Si54 Si55", "modes": 6, "harmonic_per_cm": {"r²SCAN+rVV10": 622, "rev-vdW-DF2": 595, "PBEsol": 585}, "range_per_cm": [600, 634], "harmonic_with_D_per_cm": 460, "normal_intensity_km_per_mol": {"r²SCAN+rVV10": 0.6, "rev-vdW-DF2": 0.6, "PBEsol": 0.4}}], "agreement": "rev-vdW-DF2's wavenumbers lie a mean 3.9% below r²SCAN+rVV10's. PBEsol's wavenumbers lie a mean 4.4% below r²SCAN+rVV10's.", "positions_Å": "Si50 5.94 7.65 13.69; Si54 10.36 8.66 13.69; Si55 8.66 10.36 13.69; H74 5.56 8.02 15.09; H78 10.74 8.28 15.09; H79 8.28 10.74 15.09"}, "after_the_step": {"moving_atoms": "HfSi₃C₁₂H₃₂N₃", "modes_given": "112 of 153", "bands": [{"assignment": "antisymmetric C–H stretch of CH₃ on C", "at": "C82 C86 C112 C116 C127 C131", "modes": 12, "harmonic_per_cm": {"r²SCAN+rVV10": 3095, "rev-vdW-DF2": 3007, "PBEsol": 3027}, "range_per_cm": [3081, 3113], "with_anharmonicity_per_cm": 2966, "harmonic_with_D_per_cm": 2292, "normal_intensity_km_per_mol": {"r²SCAN+rVV10": 58, "rev-vdW-DF2": 51, "PBEsol": 38}, "in_plane_intensity_km_per_mol": {"PBEsol": 220}, "bond_Å": {"r²SCAN+rVV10": 1.093, "rev-vdW-DF2": 1.102, "PBEsol": 1.103}, "force_constant_eV_per_Å2": 29.8}, {"assignment": "C–H stretch of CH₂ on C and N", "at": "C83", "modes": 1, "harmonic_per_cm": {"r²SCAN+rVV10": 3049, "rev-vdW-DF2": 2969, "PBEsol": 2977}, "with_anharmonicity_per_cm": 2920, "harmonic_with_D_per_cm": 2251, "normal_intensity_km_per_mol": {"r²SCAN+rVV10": 2.6, "rev-vdW-DF2": 1.8, "PBEsol": 2.2}, "in_plane_intensity_km_per_mol": {"PBEsol": 5.2}, "bond_Å": {"r²SCAN+rVV10": 1.094, "rev-vdW-DF2": 1.103, "PBEsol": 1.105}, "force_constant_eV_per_Å2": 29.1}, {"assignment": "symmetric C–H stretch of CH₃ on C", "at": "C82 C86 C112 C116 C127 C131", "modes": 6, "harmonic_per_cm": {"r²SCAN+rVV10": 3015, "rev-vdW-DF2": 2935, "PBEsol": 2946}, "range_per_cm": [3007, 3021], "by_field_per_cm": {"normal": 3019, "in_plane": 3014}, "with_anharmonicity_per_cm": 2886, "harmonic_with_D_per_cm": 2166, "normal_intensity_km_per_mol": {"r²SCAN+rVV10": 24, "rev-vdW-DF2": 24, "PBEsol": 19}, "in_plane_intensity_km_per_mol": {"PBEsol": 120}, "bond_Å": {"r²SCAN+rVV10": 1.093, "rev-vdW-DF2": 1.103, "PBEsol": 1.104}, "force_constant_eV_per_Å2": 29.7}, {"assignment": "antisymmetric C–H stretch of CH₂ on C and N", "at": "C113 C115 C128", "modes": 3, "harmonic_per_cm": {"r²SCAN+rVV10": 2960, "rev-vdW-DF2": 2874, "PBEsol": 2884}, "range_per_cm": [2953, 2964], "with_anharmonicity_per_cm": 2822, "harmonic_with_D_per_cm": 2193, "normal_intensity_km_per_mol": {"r²SCAN+rVV10": 24, "rev-vdW-DF2": 24, "PBEsol": 19}, "in_plane_intensity_km_per_mol": {"PBEsol": 100}, "bond_Å": {"r²SCAN+rVV10": 1.102, "rev-vdW-DF2": 1.111, "PBEsol": 1.113}, "force_constant_eV_per_Å2": 27.0}, {"assignment": "C–H stretch of CH₂ on C and N", "at": "C83 C85 C130", "modes": 3, "harmonic_per_cm": {"r²SCAN+rVV10": 2948, "rev-vdW-DF2": 2862, "PBEsol": 2871}, "range_per_cm": [2941, 2967], "with_anharmonicity_per_cm": 2811, "harmonic_with_D_per_cm": 2170, "normal_intensity_km_per_mol": {"r²SCAN+rVV10": 38, "rev-vdW-DF2": 37, "PBEsol": 33}, "in_plane_intensity_km_per_mol": {"PBEsol": 170}, "bond_Å": {"r²SCAN+rVV10": 1.102, "rev-vdW-DF2": 1.111, "PBEsol": 1.114}, "force_constant_eV_per_Å2": 27.0}, {"assignment": "symmetric C–H stretch of CH₂ on C and N", "at": "C113 C115 C128", "modes": 3, "harmonic_per_cm": {"r²SCAN+rVV10": 2930, "rev-vdW-DF2": 2847, "PBEsol": 2857}, "range_per_cm": [2921, 2932], "with_anharmonicity_per_cm": 2792, "harmonic_with_D_per_cm": 2130, "normal_intensity_km_per_mol": {"r²SCAN+rVV10": 20, "rev-vdW-DF2": 12, "PBEsol": 17}, "in_plane_intensity_km_per_mol": {"PBEsol": 190}, "bond_Å": {"r²SCAN+rVV10": 1.104, "rev-vdW-DF2": 1.113, "PBEsol": 1.115}, "force_constant_eV_per_Å2": 26.7}, {"assignment": "C–H stretch of CH₂ on C and N", "at": "C130", "modes": 1, "harmonic_per_cm": {"r²SCAN+rVV10": 2864, "rev-vdW-DF2": 2792, "PBEsol": 2725}, "with_anharmonicity_per_cm": 2725, "harmonic_with_D_per_cm": 2089, "normal_intensity_km_per_mol": {"r²SCAN+rVV10": 2.5, "rev-vdW-DF2": 1.8, "PBEsol": 1.2}, "in_plane_intensity_km_per_mol": {"PBEsol": 55}, "bond_Å": {"r²SCAN+rVV10": 1.11, "rev-vdW-DF2": 1.119, "PBEsol": 1.128}, "force_constant_eV_per_Å2": 25.0}, {"assignment": "C–H stretch of CH₂ on C and N", "at": "C85", "modes": 1, "harmonic_per_cm": {"r²SCAN+rVV10": 2824, "rev-vdW-DF2": 2746, "PBEsol": 2739}, "with_anharmonicity_per_cm": 2686, "harmonic_with_D_per_cm": 2067, "normal_intensity_km_per_mol": {"r²SCAN+rVV10": 4.2, "rev-vdW-DF2": 3.0, "PBEsol": 2.8}, "in_plane_intensity_km_per_mol": {"PBEsol": 84}, "bond_Å": {"r²SCAN+rVV10": 1.116, "rev-vdW-DF2": 1.124, "PBEsol": 1.128}, "force_constant_eV_per_Å2": 24.1}, {"assignment": "Si–H stretch of SiH on three Si", "at": "Si50", "modes": 1, "harmonic_per_cm": {"r²SCAN+rVV10": 2188, "rev-vdW-DF2": 2111, "PBEsol": 2103}, "with_anharmonicity_per_cm": 2111, "harmonic_with_D_per_cm": 1572, "bond_Å": {"r²SCAN+rVV10": 1.489, "rev-vdW-DF2": 1.502, "PBEsol": 1.507}, "force_constant_eV_per_Å2": 16.2}, {"assignment": "Si–H stretch of SiH on three Si", "at": "Si54", "modes": 1, "harmonic_per_cm": {"r²SCAN+rVV10": 2139, "rev-vdW-DF2": 2060, "PBEsol": 2067}, "with_anharmonicity_per_cm": 2060, "harmonic_with_D_per_cm": 1538, "bond_Å": {"r²SCAN+rVV10": 1.496, "rev-vdW-DF2": 1.509, "PBEsol": 1.511}, "force_constant_eV_per_Å2": 15.6}, {"assignment": "scissor of CH₂ on C and N", "at": "C83 C85 C128", "share_percent": 49, "mixed_with": "antisymmetric deformation of CH₃ on C (41%)", "modes": 3, "harmonic_per_cm": {"r²SCAN+rVV10": 1496, "rev-vdW-DF2": 1452, "PBEsol": 1430}, "range_per_cm": [1486, 1503], "harmonic_with_D_per_cm": 1104, "normal_intensity_km_per_mol": {"r²SCAN+rVV10": 1.6, "rev-vdW-DF2": 1.1, "PBEsol": 1.7}, "in_plane_intensity_km_per_mol": {"PBEsol": 9.4}}, {"assignment": "antisymmetric deformation of CH₃ on C", "at": "C82 C86 C112 C116 C127 C131", "share_percent": 68, "mixed_with": "scissor of CH₂ on C and N (26%)", "modes": 15, "harmonic_per_cm": {"r²SCAN+rVV10": 1469, "rev-vdW-DF2": 1427, "PBEsol": 1403}, "range_per_cm": [1446, 1496], "by_field_per_cm": {"normal": 1477, "in_plane": 1467}, "harmonic_with_D_per_cm": 1059, "normal_intensity_km_per_mol": {"r²SCAN+rVV10": 20, "rev-vdW-DF2": 19, "PBEsol": 24}, "in_plane_intensity_km_per_mol": {"PBEsol": 130}}, {"assignment": "umbrella of CH₃ on C", "at": "C82 C86 C112 C116 C127 C131", "share_percent": 64, "mixed_with": "wag of CH₂ on C and N (24%)", "modes": 7, "harmonic_per_cm": {"r²SCAN+rVV10": 1380, "rev-vdW-DF2": 1346, "PBEsol": 1323}, "range_per_cm": [1370, 1395], "by_field_per_cm": {"normal": 1389, "in_plane": 1380}, "normal_intensity_km_per_mol": {"r²SCAN+rVV10": 9.4, "rev-vdW-DF2": 10, "PBEsol": 11}, "in_plane_intensity_km_per_mol": {"PBEsol": 160}}, {"assignment": "wag of CH₂ on C and N", "at": "C83 C85 C113 C115 C130", "share_percent": 54, "mixed_with": "umbrella of CH₃ on C (26%)", "modes": 5, "harmonic_per_cm": {"r²SCAN+rVV10": 1371, "rev-vdW-DF2": 1334, "PBEsol": 1313}, "range_per_cm": [1356, 1399], "harmonic_with_D_per_cm": 1120, "normal_intensity_km_per_mol": {"r²SCAN+rVV10": 4.8, "rev-vdW-DF2": 3.8, "PBEsol": 6.0}, "in_plane_intensity_km_per_mol": {"PBEsol": 120}}, {"assignment": "twist of CH₂ on C and N", "at": "C83 C85 C113 C115 C128 C130", "share_percent": 62, "mixed_with": "rock of CH₃ on C (15%); wag of CH₂ on C and N (14%)", "modes": 6, "harmonic_per_cm": {"r²SCAN+rVV10": 1314, "rev-vdW-DF2": 1276, "PBEsol": 1261}, "range_per_cm": [1291, 1331], "normal_intensity_km_per_mol": {"r²SCAN+rVV10": 12, "rev-vdW-DF2": 12, "PBEsol": 19}, "in_plane_intensity_km_per_mol": {"PBEsol": 51}}, {"assignment": "N–C stretch of CH₂ on C and N", "at": "C115", "share_percent": 26, "mixed_with": "rock of CH₃ on C (20%)", "modes": 1, "harmonic_per_cm": {"r²SCAN+rVV10": 1216, "rev-vdW-DF2": 1182, "PBEsol": 1193}, "normal_intensity_km_per_mol": {"r²SCAN+rVV10": 0.2, "rev-vdW-DF2": 0.1, "PBEsol": 8.4}, "in_plane_intensity_km_per_mol": {"PBEsol": 51}, "bond_Å": {"r²SCAN+rVV10": 1.451, "rev-vdW-DF2": 1.457, "PBEsol": 1.447}, "force_constant_eV_per_Å2": 19.0}, {"assignment": "antisymmetric N–C stretch of CH₂ on C and N", "at": "C83 C85 C113 C115 C128 C130", "share_percent": 31, "mixed_with": "rock of CH₃ on C (22%); rock of CH₂ on C and N (16%)", "modes": 6, "harmonic_per_cm": {"r²SCAN+rVV10": 1184, "rev-vdW-DF2": 1152, "PBEsol": 1156}, "range_per_cm": [1125, 1223], "by_field_per_cm": {"normal": 1205, "in_plane": 1178}, "harmonic_with_D_per_cm": 1117, "normal_intensity_km_per_mol": {"r²SCAN+rVV10": 54, "rev-vdW-DF2": 46, "PBEsol": 34}, "in_plane_intensity_km_per_mol": {"PBEsol": 200}, "bond_Å": {"r²SCAN+rVV10": 1.453, "rev-vdW-DF2": 1.459, "PBEsol": 1.449}, "force_constant_eV_per_Å2": 18.7}, {"assignment": "rock of CH₃ on C", "at": "C82 C86 C112 C116 C127 C131", "share_percent": 49, "mixed_with": "C–C stretch of CH₃ on C (15%); rock of CH₂ on C and N (13%)", "modes": 7, "harmonic_per_cm": {"r²SCAN+rVV10": 1097, "rev-vdW-DF2": 1067, "PBEsol": 1063}, "range_per_cm": [1073, 1132], "by_field_per_cm": {"normal": 1123, "in_plane": 1090}, "harmonic_with_D_per_cm": 903, "normal_intensity_km_per_mol": {"r²SCAN+rVV10": 9.0, "rev-vdW-DF2": 7.2, "PBEsol": 3.6}, "in_plane_intensity_km_per_mol": {"PBEsol": 48}}, {"assignment": "C–C stretch of CH₃ on C", "at": "C82 C86 C112 C116 C127 C131", "share_percent": 51, "modes": 3, "harmonic_per_cm": {"r²SCAN+rVV10": 1047, "rev-vdW-DF2": 1022, "PBEsol": 1039}, "range_per_cm": [1044, 1062], "normal_intensity_km_per_mol": {"r²SCAN+rVV10": 1.2, "rev-vdW-DF2": 1.3, "PBEsol": 1.4}, "in_plane_intensity_km_per_mol": {"PBEsol": 65}, "bond_Å": {"r²SCAN+rVV10": 1.521, "rev-vdW-DF2": 1.527, "PBEsol": 1.519}, "force_constant_eV_per_Å2": 18.2}, {"assignment": "C–C stretch of CH₃ on C", "at": "C82 C86", "share_percent": 46, "mixed_with": "symmetric N–C stretch of CH₂ on C and N (32%)", "modes": 1, "harmonic_per_cm": {"r²SCAN+rVV10": 1007, "rev-vdW-DF2": 984, "PBEsol": 998}, "harmonic_with_D_per_cm": 834, "normal_intensity_km_per_mol": {"r²SCAN+rVV10": 0.0, "rev-vdW-DF2": 0.0, "PBEsol": 0.1}, "in_plane_intensity_km_per_mol": {"PBEsol": 86}, "bond_Å": {"r²SCAN+rVV10": 1.524, "rev-vdW-DF2": 1.53, "PBEsol": 1.521}, "force_constant_eV_per_Å2": 17.5}, {"assignment": "C–C stretch of CH₃ on C", "at": "C82 C112 C116 C127 C131", "share_percent": 39, "mixed_with": "rock of CH₃ on C (25%)", "modes": 4, "harmonic_per_cm": {"r²SCAN+rVV10": 911, "rev-vdW-DF2": 887, "PBEsol": 888}, "range_per_cm": [899, 938], "harmonic_with_D_per_cm": 749, "normal_intensity_km_per_mol": {"r²SCAN+rVV10": 1.7, "rev-vdW-DF2": 1.9, "PBEsol": 1.3}, "in_plane_intensity_km_per_mol": {"PBEsol": 35}, "bond_Å": {"r²SCAN+rVV10": 1.521, "rev-vdW-DF2": 1.527, "PBEsol": 1.519}, "force_constant_eV_per_Å2": 18.1}, {"assignment": "symmetric N–C stretch of CH₂ on C and N", "at": "C113", "share_percent": 26, "mixed_with": "C–C stretch of CH₃ on C (25%); rock of CH₃ on C (18%)", "modes": 1, "harmonic_per_cm": {"r²SCAN+rVV10": 884, "rev-vdW-DF2": 862, "PBEsol": 866}, "harmonic_with_D_per_cm": 728, "normal_intensity_km_per_mol": {"r²SCAN+rVV10": 0.3, "rev-vdW-DF2": 0.3, "PBEsol": 0.1}, "in_plane_intensity_km_per_mol": {"PBEsol": 49}, "bond_Å": {"r²SCAN+rVV10": 1.461, "rev-vdW-DF2": 1.466, "PBEsol": 1.457}, "force_constant_eV_per_Å2": 17.7}, {"assignment": "N–C stretch of CH₂ on C and N", "at": "C85", "share_percent": 34, "mixed_with": "C–C stretch of CH₃ on C (24%)", "modes": 1, "harmonic_per_cm": {"r²SCAN+rVV10": 873, "rev-vdW-DF2": 850, "PBEsol": 858}, "harmonic_with_D_per_cm": 732, "normal_intensity_km_per_mol": {"r²SCAN+rVV10": 0.1, "rev-vdW-DF2": 0.1, "PBEsol": 0.3}, "in_plane_intensity_km_per_mol": {"PBEsol": 41}, "bond_Å": {"r²SCAN+rVV10": 1.46, "rev-vdW-DF2": 1.466, "PBEsol": 1.456}, "force_constant_eV_per_Å2": 17.4}, {"assignment": "rock of CH₂ on C and N", "at": "C83 C85 C113 C115 C128 C130", "share_percent": 46, "mixed_with": "rock of CH₃ on C (42%)", "modes": 6, "harmonic_per_cm": {"r²SCAN+rVV10": 790, "rev-vdW-DF2": 770, "PBEsol": 759}, "range_per_cm": [768, 809], "harmonic_with_D_per_cm": 589, "normal_intensity_km_per_mol": {"r²SCAN+rVV10": 1.8, "rev-vdW-DF2": 1.6, "PBEsol": 1.7}, "in_plane_intensity_km_per_mol": {"PBEsol": 35}}, {"assignment": "bend of SiH on three Si", "at": "Si50 Si54", "modes": 4, "harmonic_per_cm": {"r²SCAN+rVV10": 646, "rev-vdW-DF2": 616, "PBEsol": 604}, "range_per_cm": [619, 665], "harmonic_with_D_per_cm": 474, "normal_intensity_km_per_mol": {"r²SCAN+rVV10": 0.7, "rev-vdW-DF2": 0.6, "PBEsol": 0.4}}, {"assignment": "skeletal bend at N on two C and Hf", "at": "N129", "share_percent": 21, "mixed_with": "symmetric N–C stretch of CH₂ on C and N (20%); rock of CH₃ on C (20%)", "modes": 1, "harmonic_per_cm": {"r²SCAN+rVV10": 569, "rev-vdW-DF2": 553, "PBEsol": 551}, "harmonic_with_D_per_cm": 500, "normal_intensity_km_per_mol": {"r²SCAN+rVV10": 0.0, "rev-vdW-DF2": 0.1, "PBEsol": 0.0}}, {"assignment": "symmetric N–C stretch of CH₂ on C and N", "at": "C113 C115", "share_percent": 21, "mixed_with": "antisymmetric Hf–N stretch of N on two C and Hf (20%); skeletal bend at N on two C and Hf (20%)", "modes": 1, "harmonic_per_cm": {"r²SCAN+rVV10": 568, "rev-vdW-DF2": 552, "PBEsol": 550}, "harmonic_with_D_per_cm": 500, "normal_intensity_km_per_mol": {"r²SCAN+rVV10": 1.6, "rev-vdW-DF2": 1.3, "PBEsol": 1.3}, "in_plane_intensity_km_per_mol": {"PBEsol": 30}, "bond_Å": {"r²SCAN+rVV10": 1.452, "rev-vdW-DF2": 1.458, "PBEsol": 1.448}, "force_constant_eV_per_Å2": 18.8}, {"assignment": "skeletal bend at N on two C and Hf", "at": "N84", "share_percent": 41, "mixed_with": "skeletal bend at Hf on three N and Si (31%)", "modes": 1, "harmonic_per_cm": {"r²SCAN+rVV10": 479, "rev-vdW-DF2": 468, "PBEsol": 465}, "harmonic_with_D_per_cm": 426}, {"assignment": "Hf–N stretch of N on two C and Hf", "at": "N129", "share_percent": 27, "mixed_with": "rock of CH₃ on C (23%); skeletal bend at N on two C and Hf (23%)", "modes": 1, "harmonic_per_cm": {"r²SCAN+rVV10": 458, "rev-vdW-DF2": 448, "PBEsol": 442}, "harmonic_with_D_per_cm": 408, "bond_Å": {"r²SCAN+rVV10": 2.01, "rev-vdW-DF2": 2.02, "PBEsol": 2.008}, "force_constant_eV_per_Å2": 19.4}, {"assignment": "antisymmetric Hf–N stretch of N on two C and Hf", "at": "N114", "share_percent": 28, "mixed_with": "rock of CH₃ on C (28%); skeletal bend at N on two C and Hf (21%)", "modes": 1, "harmonic_per_cm": {"r²SCAN+rVV10": 439, "rev-vdW-DF2": 429, "PBEsol": 426}, "harmonic_with_D_per_cm": 389, "normal_intensity_km_per_mol": {"r²SCAN+rVV10": 1.0, "rev-vdW-DF2": 0.9, "PBEsol": 0.8}, "bond_Å": {"r²SCAN+rVV10": 2.014, "rev-vdW-DF2": 2.024, "PBEsol": 2.012}, "force_constant_eV_per_Å2": 18.9}, {"assignment": "skeletal bend at N on two C and Hf", "at": "N114 N129", "share_percent": 40, "mixed_with": "skeletal bend at Hf on three N and Si (22%)", "modes": 2, "harmonic_per_cm": {"r²SCAN+rVV10": 387, "rev-vdW-DF2": 376, "PBEsol": 374}, "range_per_cm": [384, 389], "harmonic_with_D_per_cm": 338}, {"assignment": "torsion of CH₃ on C", "at": "C82 C86", "share_percent": 37, "mixed_with": "skeletal bend at N on two C and Hf (16%)", "coupling_percent": 4, "modes": 2, "harmonic_per_cm": {"r²SCAN+rVV10": 314, "rev-vdW-DF2": 304, "PBEsol": 294}, "range_per_cm": [307, 322], "harmonic_with_D_per_cm": 266, "normal_intensity_km_per_mol": {"r²SCAN+rVV10": 0.1, "rev-vdW-DF2": 0.1, "PBEsol": 0.1}, "in_plane_intensity_km_per_mol": {"PBEsol": 5.1}, "lower_modes": "Most of the intensity with this assignment is in modes under 300 cm⁻¹, which aren't given, if all three directions of the field are summed."}], "agreement": "rev-vdW-DF2's wavenumbers lie a mean 2.8% below r²SCAN+rVV10's, and it agrees on the order of 89 of 89 pairs of bands 20 to 200 cm⁻¹ apart. PBEsol's wavenumbers lie a mean 3.2% below r²SCAN+rVV10's, and it agrees on the order of 88 of 89 pairs of bands 20 to 200 cm⁻¹ apart.", "positions_Å": "Si50 5.95 7.61 13.65; Si54 10.33 8.68 13.69; Si55 8.65 10.43 13.89; H74 5.55 7.82 15.07; H78 10.76 8.19 15.04; Hf81 8.62 11.08 16.64; C82 10.79 14.79 17.55; C83 9.86 13.71 18.10; N84 9.10 12.98 17.10; C85 8.19 13.78 16.28; C86 7.21 14.64 17.06; H87 11.56 14.36 16.91; H88 10.24 15.53 16.97; H89 11.28 15.31 18.38; H90 10.45 12.97 18.66; H91 9.18 14.17 18.83; H92 8.75 14.40 15.56; H93 7.61 13.09 15.63; H94 6.63 14.03 17.76; H95 7.73 15.42 17.63; H96 6.51 15.14 16.39; C112 12.24 10.69 18.24; C113 11.34 10.38 17.04; N114 10.02 9.85 17.40; C115 10.09 8.59 18.11; C116 8.76 7.87 18.15; H117 11.70 11.26 19.00; H118 12.61 9.77 18.70; H119 13.11 11.27 17.92; H120 11.86 9.68 16.37; H121 11.20 11.31 16.46; H122 10.46 8.73 19.13; H123 10.84 7.95 17.60; H124 8.40 7.66 17.13; H125 8.85 6.92 18.68; H126 8.00 8.47 18.65; C127 7.22 11.73 19.84; C128 6.24 11.13 18.84; N129 6.90 10.73 17.62; C130 6.16 9.77 16.82; C131 4.91 10.35 16.18; H132 8.01 11.02 20.07; H133 6.70 12.00 20.77; H134 7.68 12.64 19.43; H135 5.76 10.25 19.29; H136 5.43 11.85 18.64; H137 5.91 8.88 17.42; H138 6.82 9.39 16.01; H139 4.35 9.58 15.63; H140 5.17 11.15 15.48; H141 4.24 10.77 16.93"}, "difference_spectrum": {"about": "r²SCAN+rVV10's harmonic spectrum of the moving groups alone, after the step less before, for a field along the normal, with Gaussian lines 20 cm⁻¹ wide at half height. These are its largest peaks above 970 cm⁻¹ that come from the bands given, each as the km/mol of one line of the same height. A band that only shifts makes a loss beside a gain, though one of the two can be too low or too weak to be listed. Gases aren't included. Nor are any groups that were held, whose intensities can change by as much or more, as an adsorbate screens or turns them.", "peaks": [{"per_cm": 3089, "gain": 32, "mostly": "antisymmetric C–H stretch of CH₃ on C"}, {"per_cm": 3019, "gain": 24, "mostly": "symmetric C–H stretch of CH₃ on C"}, {"per_cm": 2946, "gain": 44, "mostly": "C–H stretch of CH₂ on C and N"}, {"per_cm": 2188, "mostly": "Si–H stretch of SiH on three Si"}, {"per_cm": 2160, "mostly": "Si–H stretch of SiH on three Si"}, {"per_cm": 2137, "mostly": "Si–H stretch of SiH on three Si"}, {"per_cm": 1491, "gain": 9.1, "mostly": "antisymmetric deformation of CH₃ on C"}, {"per_cm": 1469, "gain": 10, "mostly": "antisymmetric deformation of CH₃ on C"}, {"per_cm": 1379, "gain": 7.0, "mostly": "umbrella of CH₃ on C"}, {"per_cm": 1318, "mostly": "twist of CH₂ on C and N"}, {"per_cm": 1223, "mostly": "antisymmetric N–C stretch of CH₂ on C and N"}, {"per_cm": 1168, "mostly": "antisymmetric N–C stretch of CH₂ on C and N"}], "held_groups": "By PBEsol's forces in fields of ±0.1 V/Å, and with each bond as a local mode, the held bonds' stretches' summed normal intensity goes from 68 to 46 km/mol for 5 Si–H."}, "run_times": ["r²SCAN+rVV10 relaxation in VASP, after a rough warm-up in PBEsol, 2 runs (80 to 125 atoms): 353 to 2,754 s each on 32 vCPUs (AMD EPYC, Intel Xeon).", "r²SCAN+rVV10 force constants and dipole derivatives by finite differences in VASP, after a rough warm-up in PBEsol, 16 runs (80 to 125 atoms): 1,436 to 9,635 s each on 32 vCPUs (AMD EPYC, Intel Xeon).", "r²SCAN+rVV10 forces in two fields along the normal in VASP, after a rough warm-up in PBEsol, 2 runs (80 to 125 atoms): 317 to 843 s each on 32 vCPUs (AMD EPYC).", "rev-vdW-DF2 relaxation in VASP, after a rough warm-up in PBEsol, 2 runs (80 to 125 atoms): 439 to 3,090 s each on 16 vCPUs (AMD EPYC, Intel Xeon).", "rev-vdW-DF2 force constants and dipole derivatives by finite differences in VASP, after a rough warm-up in PBEsol, 9 runs (80 to 125 atoms): 1,046 to 13,514 s each on 16 vCPUs (AMD EPYC, Intel Xeon).", "rev-vdW-DF2 forces in two fields along the normal in VASP, after a rough warm-up in PBEsol, 2 runs (80 to 125 atoms): 817 to 1,038 s each on 16 vCPUs (AMD EPYC, Intel Xeon).", "PBEsol relaxation in VASP, after a rough warm-up in PBEsol, 2 runs (80 to 125 atoms): 270 to 2,177 s each on 16 vCPUs (AMD EPYC).", "PBEsol force constants and dipole derivatives by finite differences in VASP, after a rough warm-up in PBEsol, 9 runs (80 to 125 atoms): 602 to 9,521 s each on 16 vCPUs (AMD EPYC, Intel Xeon).", "PBEsol Born charges by perturbation theory in VASP, after a rough warm-up in PBEsol, 2 runs (80 to 125 atoms): 1,192 to 2,431 s each on 16 vCPUs (AMD EPYC, Intel Xeon).", "PBEsol forces in two fields along the normal in VASP, after a rough warm-up in PBEsol, 2 runs (80 to 125 atoms): 228 to 829 s each on 16 vCPUs (AMD EPYC)."]}